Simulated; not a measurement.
{"formula": "Tl2Ba2S3", "space_group": "C2/m", "property": "refractive index and optical absorption", "method": {"name": "r²SCAN+rVV10 by independent particles, moved to HSE06's gap, without excitons, local fields, phonons or spin–orbit coupling", "program": "dft", "known_error": "In our tests on 54 crystals with direct gaps over 1.2 eV, it missed the refractive index measured below the gap by 3% on average, while Abbe numbers were about a quarter too high, and absorption near the edge was often only half the measured."}, "notes": ["If p, d or f levels of Tl form a band edge, spin–orbit coupling mixes them, which can shrink the spread between polarisations.", "The onsets share the error of HSE06's gap. In our tests on 150 semiconductors to which it gave 1 to 4 eV, HSE06 missed the measured gap by 0.3 eV on average, and was up to about 1 eV too narrow in ionic ones.", "The remaining notes are on the crystal's structure and ground state.", "The gap in r²SCAN+rVV10 is typically 20 to 30% too narrow, by our tests."], "caution": "Some of these results are doubtful; see the notes after them.", "values": {"refractive_index_at_long_wavelengths": 2.64, "electronic_permittivity": 6.95, "refractive_index_at_589_nm": 3.04, "refractive_index_at_589_nm_by_polarisation": {"along b": 2.84, "perpendicular to the ab plane": 3.07, "along a": 3.2}, "birefringence_at_long_wavelengths": 0.148, "birefringence_at_589_nm": 0.358, "abbe_number": null, "onset_of_direct_absorption_at_1_per_μm_eV": 2.17, "onset_above_band_gap_eV": 0.27, "onset_of_direct_absorption_at_10_per_μm_eV": 2.62, "direct_absorption_at_589_nm_per_μm": 0, "efficiency_of_an_ideal_solar_cell_0.5_μm_thick_by_direct_absorption_percent": 16.0}, "structure": {"cell": {"a": 15.033, "b": 4.463, "c": 6.356, "beta": 94.03}, "sites": [["Tl", "4i", 0.0997, 0, 0.6339], ["Ba", "4i", 0.3579, 0, 0.8096], ["S", "2a", 0, 0, 0], ["S", "4i", 0.2878, 0, 0.2547]], "relaxed_in": "r²SCAN+rVV10", "starting_structure": "a calculated one from the Alexandria database"}, "ground_state": {"method": "r²SCAN+rVV10", "program": "dft", "energy_above_hull_meV_per_atom": 75, "magnetic_order": "none"}, "notes_on_the_results": {"notes": ["Every transition is moved up by 0.28 eV, which makes the least direct gap 2.13 eV, as in HSE06. The band gap in HSE06 is 1.90 eV, and without phonons nothing is absorbed between the two.", "The transition across r²SCAN+rVV10's least direct gap, at Γ, is allowed: its Kane energy 2|p|²/m is 1.56 eV, as a mean over polarisations.", "Some polarisation reaches 1 per μm at 2.13 eV, and at 2.56 eV all of them do, a spread of 0.43 eV. The first polarisation lies at 32° from a and the last at 19° from c, 81° apart.", "Up to 9 eV, the mean ε₂, smoothed by 0.1 eV, has peaks of 6.8 at 3.4 eV and 12 at 4.2 eV.", "The mean index rises by 0.4512 from 656 to 486 nm, for an Abbe number of 4.5, which doesn't count, since the crystal absorbs at or near those wavelengths.", "Sunlight (AM1.5G) offers 17.0 mA/cm² above the band gap of 1.90 eV, of which a film 500 nm thick on a mirror, with no reflection at its front, absorbs 10.9 by direct transitions. With only the radiative loss of a perfect absorber with that gap, a film's efficiency would be 16.0%.", "Spin–orbit coupling, which is left out, narrows the least direct gap by 0.16 eV, and may move the onsets by as much. The absorption at 589 nm could then be much stronger."]}, "run_times": {"this_property": ["HSE06 single point with band energies (7 atoms, 50 k-points, bands at 8 k-points): 23 s on 16 vCPUs (Intel Xeon).", "r²SCAN+rVV10 single point with independent-particle optics (7 atoms, 100 k-points, 80 bands, k·p interpolation between the k-points): 29 s on 4 vCPUs (AMD EPYC).", "r²SCAN+rVV10 single point with independent-particle optics (7 atoms, 100 k-points, 1 k-point for the optics, 24 empty bands): 16 s on 4 vCPUs (AMD EPYC).", "Together these used 9.1 vCPU-minutes."]}}